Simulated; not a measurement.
{"formula": "CrVO4", "space_group": "Imma", "property": "refractive index and optical absorption", "method": {"name": "r²SCAN+U by independent particles, moved to HSE06's gap, without excitons, local fields, phonons or spin–orbit coupling", "program": "dft", "known_error": "We have no test on magnets, and in our tests on 54 other crystals with direct gaps over 1.2 eV, it missed the refractive index measured below the gap by 3% on average."}, "notes": ["In a magnet one shift for all transitions is crude, and those within an ion's own shell, which colour many such crystals, are missing.", "The onsets share the error of HSE06's gap. In our tests on 44 magnetic insulators of 3d metals, HSE06 missed the measured gap, mostly an edge of absorption, by 0.7 eV on average, and was usually too wide.", "The remaining notes are on the crystal's structure and ground state.", "In our tests on oxides, the gap in r²SCAN with a U missed measured ones by 0.5 eV on average, and was about as often too wide as too narrow.", "r²SCAN+U can choose the wrong magnetic order, or give one to a crystal that really has none."], "caution": "The crystal's structure or ground state is in some doubt; see the notes after the results.", "structure": {"cell": {"a": 6.103, "b": 5.983, "c": 6.648}, "sites": [["Cr", "4a", 0, 0, 0], ["V", "4e", 0, 0.25, 0.4523], ["O", "8h", 0, 0.0253, 0.299], ["O", "8i", 0.2088, 0.25, 0.9813]], "relaxed_in": "r²SCAN+U (U = 1 eV on Cr and 1 eV on V)", "starting_structure": "a calculated one from the Materials Project"}, "values": {"refractive_index_at_long_wavelengths": 2.53, "electronic_permittivity": 6.39, "refractive_index_at_589_nm": 2.73, "refractive_index_at_589_nm_by_polarisation": {"along a": 2.88, "along b": 2.81, "along c": 2.49}, "birefringence_at_long_wavelengths": 0.299, "birefringence_at_589_nm": 0.39, "abbe_number": null, "onset_of_direct_absorption_at_1_per_μm_eV": 2.62, "onset_above_band_gap_eV": 0.47, "onset_of_direct_absorption_at_10_per_μm_eV": 2.93, "direct_absorption_at_589_nm_per_μm": 0, "efficiency_of_an_ideal_solar_cell_0.5_μm_thick_by_direct_absorption_percent": 8.6}, "ground_state": {"method": "r²SCAN+U", "program": "dft", "energy_above_hull_meV_per_atom": 41, "magnetic_order": "antiferromagnetic"}, "notes_on_the_results": {"notes": ["Every transition is moved up by 1.10 eV, which makes the least direct gap 2.44 eV, as in HSE06. The band gap in HSE06 is 2.15 eV, and without phonons nothing is absorbed between the two.", "The transition across r²SCAN+U's least direct gap is forbidden or nearly so: its Kane energy 2|p|²/m is under 0.01 eV. The first transition at that point whose mean Kane energy is 1 eV or more lies 2.16 eV higher.", "Some polarisation reaches 1 per μm at 2.61 eV, and at 2.69 eV all of them do, a spread of 0.08 eV. By axis, it is first reached at 2.65 eV along a, 2.61 eV along b and 2.69 eV along c.", "Up to 9 eV, the mean ε₂, smoothed by 0.1 eV, has peaks of 5.1 at 3.7 eV, 8.3 at 5.1 eV and 6.6 at 6.4 eV.", "The mean index rises by 0.2700 from 656 to 486 nm, for an Abbe number of 6.4, which doesn't count, since the crystal absorbs at or near those wavelengths.", "Sunlight (AM1.5G) offers 11.6 mA/cm² above the band gap of 2.15 eV, of which a film 500 nm thick on a mirror, with no reflection at its front, absorbs 5.1 by direct transitions. With only the radiative loss of a perfect absorber with that gap, a film's efficiency would be 8.6%.", "The remaining notes are on the crystal's structure and ground state.", "The crystal's relaxation moved far from the starting structure.", "The crystal lies 41 meV per atom above another structure of this formula, a measured one (COD 1537316) in space group Cmcm."]}, "run_times": {"this_property": ["HSE06 single point with band energies (24 atoms, 36 k-points, bands at 7 k-points, spin-polarised): 2.1 min on 16 vCPUs (Intel Xeon).", "r²SCAN+U single point with independent-particle optics (24 atoms, 144 k-points, 36-point k-mesh for the optics, 201 bands, k·p interpolation between the k-points, spin-polarised): 1.9 min on 16 vCPUs (Intel Xeon).", "r²SCAN+U single point with independent-particle optics (24 atoms, 144 k-points, 1 k-point for the optics, 70 empty bands, spin-polarised): 79 s on 16 vCPUs (Intel Xeon).", "Together these used 85 vCPU-minutes."]}}